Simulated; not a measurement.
{"formula": "Ti4FeRu", "space_group": "Amm2", "property": "Bader charges", "method": {"name": "r²SCAN, with Bader's analysis of the density", "program": "our DFT code", "known_error": "In our tests on over 100 crystals, our DFT code's and VASP's mean charges of an element differed by 0.01 e in the median, and by about 0.3 e at most, in perchlorates, where our DFT code's match a calculation with all the electrons."}, "notes": ["Sites are numbered by element in the order of the structure's list, and are given only where an element's atoms differ by 0.05 e or more.", "A Bader charge is not an oxidation state: in a salt it's usually smaller, and in an alloy it also counts how the atoms share the space.", "Our own script averages the atoms' charges, and gives any maximum of the density on a bond between two like atoms of a non-metal or metalloid to those atoms.", "Electrons between the atoms, as in an electride, count as an atom's unless the density has a maximum there.", "The remaining notes are on the crystal's structure and ground state.", "r²SCAN puts the magnetic metals Cr, Fe and Co too low in energy beside many of their compounds, so one that has been made can seem unstable, most of all where that element is among its competing phases.", "r²SCAN can give a metal moments that are too large, or that the real one lacks, and can choose the wrong order."], "caution": "The crystal's structure or ground state is in some doubt; see the notes after the results.", "values": {"mean_charges_e": {"Ti": 0.87, "Fe": -1.49, "Ru": -1.98}, "charges_of_unlike_sites_e": {"Ti1": 0.57, "Ti2": 1.21, "Ti3": 1.07, "Ti4": 0.61}, "mean_basin_volumes_Å3": {"Ti": 12.0, "Fe": 18.4, "Ru": 22.4}}, "structure": {"cell": {"a": 4.393, "b": 3.075, "c": 13.169}, "sites": [["Ti", "2a", 0, 0, 0], ["Ti", "2a", 0, 0, 0.3075], ["Ti", "2b", 0.5, 0, 0.1502], ["Ti", "2b", 0.5, 0, 0.4663], ["Fe", "2a", 0, 0, 0.6505], ["Ru", "2b", 0.5, 0, 0.81]], "relaxed_in": "r²SCAN", "starting_structure": "a calculated one from the Open Quantum Materials Database"}, "ground_state": {"method": "r²SCAN", "program": "our DFT code", "energy_above_hull_meV_per_atom": 28, "magnetic_order": "antiferromagnetic", "kind_of_order_is_decided_in_this_method": false}, "repeats": [{"of": "Bader's analysis", "report": ["The program critic2 divided VASP's r²SCAN density of our DFT code's structure among the atoms by Bader's method.", "Bader charges, in e, as each element's mean: Ti +0.84, Fe −1.43 and Ru −1.92.", "Where an element's atoms differ, their charges by site are: Ti1 +0.59, Ti2 +1.17, Ti3 +0.99 and Ti4 +0.60."]}], "notes_on_the_results": {"notes": ["The remaining notes are on the crystal's structure and ground state.", "The magnetic order is undecided, since the lowest states are too close to rank with confidence."]}, "run_times": {"this_property": ["Our DFT code, r²SCAN single point with Bader charges, 2 runs (12 atoms, 486 k-points, spin-polarised): 66 s to 3.1 min each on 16 vCPUs (AMD EPYC)."]}}